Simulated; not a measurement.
{"formula": "Tl3SbS3", "space_group": "R3m", "property": "band gap under pressure", "method": {"name": "r²SCAN+rVV10, from cells of slightly less and more volume with the shape and atoms relaxed, at 0 K", "program": "dft", "known_error": "In our tests of r²SCAN on nine mostly stiff crystals without moments, the gap's dE/d ln V was on average 1.0 eV from the measured one and its dE/dP 7 meV per GPa, though a soft crystal's error per GPa can be many times that."}, "notes": ["The slopes leave out spin–orbit coupling, which can change them.", "The remaining notes are on the crystal's structure and ground state.", "The gap in r²SCAN+rVV10 is typically 20 to 30% too narrow, by our tests.", "With spin–orbit coupling a gap in r²SCAN+rVV10 is usually too narrow, so it needn't be nearer the real one than the gap without."], "values": {"gap_slope_with_pressure_meV_per_GPa": -124, "gap_slope_with_log_volume_eV": 3.06, "least_direct_gap_slope_with_log_volume_eV": 3.06, "hydrostatic_bulk_modulus_GPa": 24.7}, "structure": {"cell": {"a": 9.525, "c": 7.39}, "sites": [["Tl", "9b", 0.128, 0.872, 0], ["Sb", "3a", 0, 0, 0.5694], ["S", "9b", 0.13, 0.87, 0.411]], "relaxed_in": "r²SCAN+rVV10", "starting_structure": "a calculated one from the Materials Project"}, "ground_state": {"method": "r²SCAN+rVV10", "program": "dft", "energy_above_hull_meV_per_atom": 0, "band_gap_eV": 1.59, "band_gap_with_spin_orbit_eV": 1.27, "magnetic_order": "none"}, "notes_on_the_results": {"notes": ["With 2% less and more volume (steps of 0.02 in ln V), and the shape and atoms relaxed, the pressure changes by +0.53 and −0.46 GPa, which is a bulk modulus of 24.7 GPa. Each 1% of volume changes a by 0.33% and c by 0.34%.", "The r²SCAN+rVV10 gap changes by −61 meV when squeezed and by +61 meV when stretched, so dE/d ln V is 3.06 eV and dE/dP is −124.1 meV per GPa.", "The gap stays direct, so the least direct gap has nearly the same slope."]}, "run_times": {"this_property": ["r²SCAN+rVV10 relaxation in a fixed cell, 5 runs (7 atoms, 6×6×6 k-mesh): from 7 s (3 steps) to 13 s (5 steps) on 16 vCPUs (AMD EPYC), summing to 48 s.", "r²SCAN+rVV10 single point with band energies, 3 runs (7 atoms, 54 k-points, bands at 31 k-points): 11 to 13 s each on 4 vCPUs (AMD EPYC), summing to 36 s.", "Together these used 15 vCPU-minutes."]}}